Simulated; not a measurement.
{"formula": "CsNaCeBr6", "space_group": "P-31c", "property": "orbital make-up of the electronic states", "method": {"name": "r²SCAN+rVV10, with Löwdin's projections of the states", "program": "our DFT code", "known_error": "In our tests on 61 crystals, our DFT code and VASP agreed within 0.05 eV on a centre and 1 point on a share nine times in ten, but another choice of orbitals often changes a share by 10 to 60% of itself, and typically moves a centre by 0.1 eV, or by 0.3 for an early metal's d and 0.7 for a metal's p."}, "notes": ["Our DFT code projects the states on free atoms' orbitals, made orthogonal by Löwdin's method, and our own script averages over energy, so counts and shares are approximate.", "A shell's centre is the mean energy of the middle 80% of its filled states, over all its element's atoms, and its marks are the means around their 10% and 90% points. Its count includes its share of the bonds, so a formally empty shell has one too.", "Energies are from the valence-band top, and states are counted down to −12 eV, or −17 for Cs 5p, Ce 5d and Br 4p. A shell may have gaps between its marks, so its centre is a mean and needn't be a level. Weight in a distant band can pull a mark far out, and the centre too.", "The shares of the highest filled and the lowest empty state are means over any states that are degenerate with them. Those within 0.3 eV can differ, since a flatter band nearby can outweigh that state.", "The rest of the states lies in shells that aren't named, such as most elements' outer s, or in no orbital, as between the atoms. Most metals' empty p shells aren't projected on, so their neighbours' counts and shares take in part of that weight.", "The empty d shell of Cs isn't projected on, so the other atoms' shares take in part of that weight.", "The d shell of Ce is wide enough to take in part of the neighbours' states, so its weight in the filled states can be too high.", "These states are calculated without spin–orbit coupling, which would split Br 4p, Ce 4f and Cs 5p.", "The remaining notes are on the crystal's structure and ground state.", "r²SCAN leaves the 4f electron of trivalent Ce at the Fermi level, which can make an insulator a metal. A partly filled 4f shell has several states in r²SCAN, and a calculation can end in one that is up to 0.1 eV per atom above the lowest.", "The gap of a halide in r²SCAN+rVV10 is typically 25 to 35% too narrow, by our tests."], "caution": "The crystal's structure or ground state is in some doubt; see the notes after the results.", "structure": {"cell": {"a": 7.426, "c": 15.427}, "sites": [["Cs", "2b", 0, 0, 0], ["Na", "2c", "1/3", "2/3", 0.25], ["Ce", "2d", "2/3", "1/3", 0.25], ["Br", "12i", 0.014, 0.3808, 0.6439]], "relaxed_in": "r²SCAN+rVV10", "starting_structure": "a calculated one from the Alexandria database"}, "values": {"filled_shells": {"Cs 5p": {"electrons_per_atom": 6.0, "centre_eV": -6.14, "lower_mark_eV": -6.2, "upper_mark_eV": -6.1}, "Ce 5d": {"electrons_per_atom": 2.0, "centre_eV": null, "lower_mark_eV": null, "upper_mark_eV": -1.0}, "Ce 4f": {"electrons_per_atom": 1.0, "centre_eV": -0.5, "lower_mark_eV": -0.8, "upper_mark_eV": -0.3}, "Br 4p": {"electrons_per_atom": 5.4, "centre_eV": -0.83, "lower_mark_eV": -1.7, "upper_mark_eV": -0.1}}, "shares_within_0.3_eV_of_the_valence_band_top_percent": {"Br 4p": 98, "Ce 4f": 1, "the rest": 1}, "shares_within_0.3_eV_of_the_conduction_band_bottom_percent": {"Ce 4f": 96, "Br 4p": 3}, "shares_of_the_highest_filled_state_percent": {"Br 4p": 98, "the rest": 1}, "shares_of_the_lowest_empty_state_percent": {"Ce 4f": 100}}, "ground_state": {"method": "r²SCAN+rVV10", "program": "our DFT code", "energy_above_hull_meV_per_atom": 52, "magnetic_order": "none"}, "notes_on_the_results": {"notes": ["Part of Ce 5d lies far down, among the s bands, which pull its lower mark down to −13.1 eV, and can pull its centre too, which comes out at −2.69 eV, so neither is given as a value.", "The highest energy at which Cs 5p holds most of the states is −6.11 eV, and the next band begins 4.20 eV above that.", "The remaining notes are on the crystal's structure and ground state.", "Its Ce comes out tetravalent, with no moment, which is doubtful in a compound without N, O, F or Cl: in our tests Ce was trivalent in all 30 such compounds that had a gap and a measured structure, though most of their formulas ask for that. So the real crystal, if it exists, may have moments on Ce, and then a narrower gap or none, whatever the method's usual error."]}, "run_times": {"this_property": ["Our DFT code, r²SCAN+rVV10 single point with density of states (18 atoms, 48 k-points, 324-point k-mesh for the density of states): 53 s on 16 vCPUs (Intel Xeon)."]}}